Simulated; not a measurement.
{"formula": "La3CuGa3Ge2", "space_group": "P-62m", "property": "electric field gradients and quadrupole couplings", "method": {"name": "r²SCAN", "program": "dft", "known_error": "In our tests on 74 crystals, 83 quadrupole couplings of various elements lay typically 10% from the measured ones, and within 25% four times in five, though small ones can be far off."}, "notes": ["The gradients are for atoms at rest. Vzz is the tensor's principal value of largest size. A coupling is the size of eQVzz/h, for the isotope's tabulated quadrupole moment Q (Stone, IAEA, INDC(NDS)-0833, 2021)."], "caution": "Some of these results are doubtful; see the notes after them.", "structure": {"cell": {"a": 7.361, "c": 4.33}, "sites": [["La", "3f", 0.399, 0, 0], ["Cu", "1a", 0, 0, 0], ["Ga", "3g", 0.7775, 0, 0.5], ["Ge", "2d", "1/3", "2/3", 0.5]], "relaxed_in": "r²SCAN", "starting_structure": "a calculated one from the Alexandria database"}, "values": {"sites": {"La": {"Vzz_1e21_V_per_m2": 7.06, "asymmetry": 0.33, "isotope": "139La", "quadrupole_coupling_size_MHz": 35.2, "highest_NQR_line_MHz": 7.45}, "Cu": {"Vzz_1e21_V_per_m2": -1.62, "asymmetry": 0.0, "Vzz_axis": "along c", "isotope": "63Cu", "quadrupole_coupling_size_MHz": 8.6, "highest_NQR_line_MHz": 4.3}, "Ga": {"Vzz_1e21_V_per_m2": -4.65, "asymmetry": 0.76, "isotope": "69Ga", "quadrupole_coupling_size_MHz": 19.2, "highest_NQR_line_MHz": 10.5}, "Ge": {"Vzz_1e21_V_per_m2": -14.9, "asymmetry": 0.0, "isotope": "73Ge", "quadrupole_coupling_size_MHz": 70.7, "highest_NQR_line_MHz": 11.8}}}, "ground_state": {"method": "r²SCAN", "program": "dft", "energy_above_hull_meV_per_atom": 136, "magnetic_order": "none"}, "notes_on_the_results": {"notes": ["By Löwdin's projections, Cu's d orbitals hold 9.67 electrons, and dxy + dx²−y² − (dxz + dyz)/2 − dz² is +0.02, with z along the axis of Vzz. These counts move charge from anions to cations, so they compare only between sites with like neighbours, and to about 0.03 electron. A positive imbalance makes Vzz more positive, but uneven p orbitals, which aren't counted, often outweigh it.", "At La, Ga and Ge, a coarser mesh of k-points may change the gradient by up to a quarter, or by 0.04 × 10²¹ V/m² where it is small."]}, "run_times": {"this_property": ["r²SCAN single point with electric field gradients (9 atoms, 2,299 k-points): 38 s on 16 vCPUs (Intel Xeon).", "r²SCAN single point with electric field gradients (9 atoms, 1,215 k-points): 1.7 min on 4 vCPUs (Intel Xeon).", "r²SCAN single point (9 atoms, 588 k-points): 52 s on 4 vCPUs (Intel Xeon).", "Together these used 20 vCPU-minutes."]}}